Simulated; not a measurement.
{"formula": "Mn2Ni3P", "space_group": "R-3m", "property": "electric field gradients and quadrupole couplings", "method": {"name": "r²SCAN", "program": "our DFT code", "known_error": "In our tests on 74 crystals, none a known magnet or with a U, 83 quadrupole couplings lay typically 10% from the measured ones, but small ones can be far off, and in four salts with nearly degenerate d orbitals Fe's Mössbauer splittings were mostly 1.6 to 3 times too large."}, "notes": ["The gradients are for atoms at rest. Vzz is the tensor's principal value of largest size. A coupling is the size of eQVzz/h, for the isotope's tabulated quadrupole moment Q (Stone, IAEA, INDC(NDS)-0833, 2021).", "The gradient at Ni is less sure than the known error says. In our repeats of gradients over 0.3 × 10²¹ V/m² that passed our other checks, our DFT code's and VASP's sizes differed by over a quarter at 17 of 48 sites of Ni and 12 of 44 of Ir, against 4% of all others.", "The gradients are those of the magnetic state, whose order, uneven filling of the orbitals or slight distortion can give a site a gradient or an asymmetry that the structure's symmetry forbids. Where it makes a site's atoms differ, the largest is given. An NQR line leaves out the hyperfine field of that order, which would split it.", "The remaining notes are on the crystal's structure and ground state.", "r²SCAN can give a metal moments that are too large, or that the real one lacks, and can choose the wrong order.", "r²SCAN's large moments on Mn made several metals' volumes over 5% too large in our tests."], "caution": "Some of these results are doubtful; see the notes after them.", "values": {"sites": {"Mn": {"Vzz_1e21_V_per_m2": -4.4, "asymmetry": 0.0, "Vzz_axis": "along c (towards a neighbouring Mn)", "isotope": "55Mn", "quadrupole_coupling_size_MHz": 35.1, "highest_NQR_line_MHz": 10.5}, "Ni": {"Vzz_1e21_V_per_m2": 4.57, "asymmetry": 0.98, "isotope": "61Ni", "quadrupole_coupling_size_MHz": 17.9, "highest_NQR_line_MHz": 10.3}, "P": {"Vzz_1e21_V_per_m2": -3.58, "asymmetry": 0.0}}}, "structure": {"cell": {"a": 4.787, "c": 10.656}, "sites": [["Mn", "6c", 0, 0, 0.3759], ["Ni", "9d", 0.5, 0, 0.5], ["P", "3a", 0, 0, 0]], "relaxed_in": "r²SCAN", "starting_structure": "a calculated one from the Alexandria database"}, "ground_state": {"method": "r²SCAN", "program": "our DFT code", "energy_above_hull_meV_per_atom": 2, "magnetic_order": "antiferromagnetic"}, "notes_on_the_results": {"notes": ["By Löwdin's projections, Mn's d orbitals hold 5.57 electrons, and dxy + dx²−y² − (dxz + dyz)/2 − dz² is −0.05, with z along the axis of Vzz. These counts move charge from anions to cations, so they compare only between sites with like neighbours, and to about 0.03 electron. A positive imbalance makes Vzz more positive, but uneven p orbitals, which aren't counted, often outweigh it.", "At Ni and P, a coarser mesh of k-points may change the gradient by up to a quarter, or by 0.04 × 10²¹ V/m² where it is small.", "Where the asymmetry is near 1, Vzz's sign and axis say little."]}, "run_times": {"this_property": ["Our DFT code, r²SCAN single point with electric field gradients, 2 runs (6 atoms, spin-polarised): 43 s (14×14×14 k-mesh) and 82 s (18×18×18 k-mesh) on 16 vCPUs.", "Our DFT code, r²SCAN single point (6 atoms, 11×11×11 k-mesh, spin-polarised): 46 s on 4 vCPUs (AMD EPYC).", "Together these used 36 vCPU-minutes."]}}